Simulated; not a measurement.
{"formula": "LiAsSe2", "space_group": "Cc", "property": "point defect", "of": {"defect": "interstitial H"}, "method": {"name": "DD-RSH-CAM supercell at one k-point, with the atoms held where r²SCAN left them after a search in PBEsol, and corrected for its size", "program": "VASP 6.6.1, with our DFT code for the band gap and the permittivities, our DFT code for the step to the valence-band top, and pydefect 0.10.1 for the correction", "known_error": "Hydrogen's levels were 0.13 eV from measured ones on average in eight semiconductors. Any check of this hybrid's levels against measurement, here or in the notes, used r²SCAN's step from the supercell's highest filled level to the valence-band top. None was repeated with the hybrid's own step, which is used here. That step is calculated in our DFT code, and is taken to be the same in VASP."}, "notes": ["Charges from +1 to −1 were calculated, in a supercell of 48 atoms whose images lie 10.7 Å apart. There, at one mean-value k-point, away from Γ, VASP relaxed twelve defect structures with PBEsol, and then, with r²SCAN, the best at each charge that the defect held. A relaxation stops, often at its first step in the second functional, once it is predicted to gain under 4 meV more in the first or 8 meV in the second, and that gain is counted. One that runs out of steps may have up to 50 meV left. The size correction (after Kumagai and Oba) uses a static permittivity of 10.9 to 18.7 by axis.", "Only its likeliest places were calculated, so a lower one may have been missed. Only the nearest neighbours are listed, so longer bonds may be left out."], "caution": "The crystal's structure or ground state is in some doubt; see the notes after the results.", "structure": {"cell": {"a": 12.48, "b": 5.612, "c": 5.637, "beta": 112.72}, "sites": [["Li", "4a", 0, 0.2323, 0], ["As", "4a", 0.2155, 0.283, 0.6711], ["Se", "4a", 0.0136, 0.2634, 0.5193], ["Se", "4a", 0.2574, 0.2869, 0.2768]], "relaxed_in": "r²SCAN", "starting_structure": "a measured one from the Crystallography Open Database"}, "values": {"host_band_gap_eV": 1.39, "stable_charges": [1, -1], "transition_levels": [{"charges": "+1/-1", "above_valence_band_eV": 1.09, "below_conduction_band_eV": 0.31}]}, "ground_state": {"method": "r²SCAN", "program": "our DFT code", "energy_above_hull_meV_per_atom": 0, "magnetic_order": "none"}, "notes_on_the_results": {"notes": ["VASP then ran DD-RSH-CAM on three of the defect's structures and on the perfect cell, with the atoms held. Those are the states that were stable in r²SCAN or might become so, and the hybrid hasn't tested any other charge. The valence-band top is the perfect cell's highest level, moved by DD-RSH-CAM's own step from its k-point to the true top, and the gap of 1.4 eV is DD-RSH-CAM's by our DFT code. The step from the perfect cell's highest filled level to the valence-band top is 0.14 eV, by two DD-RSH-CAM runs in our DFT code on r²SCAN's structures: the perfect supercell at its one k-point, and the crystal's own cell on a k-mesh. Having only one k-point shifts that level, usually downwards through the exact exchange, and counting the step from it cancels that error. DD-RSH-CAM's share of exact exchange falls from 100% at short range to 11% at long range, which is the inverse of the crystal's electronic permittivity, and is half way between at 0.4 Å.", "As the Fermi level rises through the gap, the defect's charge goes from +1 to −1. (+1/−1) lies 1.09 eV above the valence-band top and 0.31 eV below the conduction-band bottom. It takes more than one electron at once (negative U), and there the charge 0 lies 0.28 eV higher by a hydrogen-like estimate.", "Counting from the valence-band top, the study from r²SCAN's energies, in HSE06's gap of 1.3 eV, has (+1/−1) at 0.92 eV. That puts (+1/−1) 0.37 eV below HSE06's conduction-band bottom.", "At a charge of +1, it has 1 Se at 1.57 Å. At a charge of −1, it has 1 As at 1.60 Å.", "The remaining notes are on the crystal's structure and ground state.", "Learned potentials relaxed some other structures of this formula and put them higher, and DFT didn't calculate them, so one may still be lower.", "At its size, the gap in r²SCAN is typically 20 to 40% too narrow, by our tests, and can be under half the real one."]}, "run_times": {"this_property": ["Our DFT code, r²SCAN DFPT permittivity and Born charges with their ground state (8 atoms, 128 k-points, 432-point k-mesh for the density and further k-points of its own for the field's response): 2.6 min on 16 vCPUs (AMD EPYC).", "Our DFT code, RPA@r²SCAN dielectric matrix at one q-point with its ground state (8 atoms, 4 k-points, 759 empty bands, 150 eV screening cutoff): 12 s on 16 vCPUs (AMD EPYC).", "Our DFT code, DD-RSH-CAM single point (8 atoms, 100 k-points): 98 s on 16 vCPUs (AMD EPYC).", "Our DFT code, DD-RSH-CAM's screened stand-in single point with band energies (8 atoms, 100 k-points, bands at 3 k-points): 2.2 min on 16 vCPUs (AMD EPYC).", "Our DFT code, r²SCAN single point (8 atoms, 48 k-points): 11 s on 4 vCPUs (AMD EPYC).", "Our DFT code, HSE06 single point with band energies (8 atoms, 100 k-points, bands at 3 k-points): 2.2 min on 16 vCPUs (AMD EPYC).", "Our DFT code, r²SCAN single point with band energies (8 atoms, 5×5×5 k-mesh, bands at 4 k-points): 14 s on 4 vCPUs (AMD EPYC).", "Our DFT code, r²SCAN DFPT Γ-point phonons, permittivity and Born charges with their ground state (8 atoms, 128 k-points, 432-point k-mesh for the density and further k-points of its own for the field's response): 2.6 min on 16 vCPUs (AMD EPYC).", "pydefect, finite-size charge corrections, 14 runs: 2 to 4 s each on 4 vCPUs (AMD EPYC), summing to 51 s.", "Our DFT code, DD-RSH-CAM single point of the perfect supercell for the step to the valence-band top (48 atoms, 1 k-point): 16 s on 16 vCPUs (Intel Xeon).", "Our DFT code, DD-RSH-CAM single point with band edges for the step to the valence-band top (8 atoms, 125 k-points): 24 s on 16 vCPUs (Intel Xeon).", "Its runs, timed or not, include those on the perfect crystal, and the semilocal search for the defect's structures."]}}